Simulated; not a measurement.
{"formula": "LaYRh2In4", "space_group": "Amm2", "property": "relaxed structure and formation energy", "method": {"name": "r²SCAN", "program": "dft", "known_error": "On alloys and other crystals with few anions or none in our tests, it missed measured formation enthalpies by 0.05 eV per atom and volumes by 1.5% on average. Its competing phases and elements may have used any of our builds. Put on one zero, their energies agreed within 0.13 meV per atom in nine of ten, but about one magnetic run in fifty ended in another state."}, "notes": ["A learned potential took the relaxation's first steps, and DFT finished it. No distortion of lower symmetry was looked for, except any that an order of spins or orbitals brings, so the crystal may be unstable against one.", "The hull is built from a list of measured and predicted phases of these elements, in the same method. Most of those were relaxed by a learned potential and then loosely by DFT, which in a few left the potential's cell as it was.", "In our tests the cohesive energies of 22 transition metals missed by 0.4 eV per atom on average, and a compound carries its elements' errors in proportion.", "The states at the Fermi level are averaged over about 0.1 eV.", "A label such as Rh1 counts that element's sites, in the structure's order.", "Our list of phases has no other structure of this formula, so none was compared."], "structure": {"cell": {"a": 7.996, "b": 4.447, "c": 10.103}, "sites": [["La", "2a", 0, 0, 0], ["Y", "2b", 0.5, 0, 0.1288], ["Rh", "2a", 0, 0, 0.2686], ["Rh", "2b", 0.5, 0, 0.8479], ["In", "4c", 0.2058, 0, 0.7094], ["In", "4c", 0.306, 0, 0.4149]], "relaxed_in": "r²SCAN", "before_relaxation": {"source": "a calculated one from the Open Quantum Materials Database", "space_group": "Amm2", "cell": {"a": 8.05, "b": 4.47, "c": 10.154}, "sites": [["La", "2a", 0, 0, 0], ["Y", "2b", 0.5, 0, 0.1301], ["Rh", "2a", 0, 0, 0.2718], ["Rh", "2b", 0.5, 0, 0.8492], ["In", "4c", 0.2049, 0, 0.7092], ["In", "4c", 0.3051, 0, 0.417]]}}, "values": {"formation_energy_eV_per_atom": -0.742, "energy_above_hull_meV_per_atom": 7, "cohesive_energy_eV_per_atom": 4.31, "band_gap_eV": 0.0, "states_at_fermi_level_per_eV_per_atom": 0.44, "unenhanced_sommerfeld_coefficient_mJ_per_K2_per_mol_of_atoms": 1.03, "density_g_per_cm3": 8.25, "volume_Å3_per_atom": 22.45, "magnetic_order": "none", "dimensions_of_bonding": 3, "is_polar": true, "nearest_neighbours_Å": {"La–Rh": 2.71, "Rh–In": 2.74, "Y–Rh": 2.84}, "neighbours": {"La": "3 Rh (1 at 2.71 and 2 at 3.23 Å) and 10 In (2 at 3.37, 4 at 3.42 and 4 at 3.48 Å)", "Y": "3 Rh (1 at 2.84 and 2 at 3.14 Å) and 10 In (2 at 3.28, 4 at 3.34 and 4 at 3.47 Å)", "Rh1": "3 La (1 at 2.71 and 2 at 3.23 Å) and 6 In (4 at 2.83 and 2 at 2.86 Å)", "Rh2": "6 In (2 at 2.74 and 4 at 2.79 Å) and 3 Y (1 at 2.84 and 2 at 3.14 Å)", "In1": "3 Rh (1 at 2.74 and 2 at 2.83 Å), 4 In (1 at 3.08, 2 at 3.15 and 1 at 3.29 Å), 2 Y at 3.34 Å and 3 La (1 at 3.37 and 2 at 3.48 Å)", "In2": "3 Rh (2 at 2.79 and 1 at 2.86 Å), 4 In (1 at 3.08, 1 at 3.10 and 2 at 3.15 Å), 3 Y (1 at 3.28 and 2 at 3.47 Å) and 2 La at 3.42 Å"}, "lowest_mixture_of_other_formulas": [{"formula": "LaRhIn2", "space_group": "Cmcm", "share_of_atoms": 0.5, "formation_energy_eV_per_atom": -0.772, "structure_is_from": "the Materials Project"}, {"formula": "YRhIn2", "space_group": "Cmcm", "share_of_atoms": 0.5, "formation_energy_eV_per_atom": -0.726, "structure_is_by_analogy": true}], "energy_above_that_mixture_meV_per_atom": 7}, "notes_on_the_results": {"notes": ["The formation energy is relative to double hcp La, hcp Y (ferromagnetic in r²SCAN, unlike the real metal; the moments lower that metal by about 40 meV per Y atom), fcc Rh and tetragonal In.", "No lower state came from starting with parallel spins."]}, "run_times": {"relaxation_and_ground_state": ["The learned potential PET-MAD, first guess at the structure, which DFT may not use (8 atoms): 11 s on 4 vCPUs (AMD EPYC).", "r²SCAN single point, 5 runs (8 atoms): from 18 s (240 k-points, light settings) to 30 s (240 k-points, spin-polarised, light settings) on 4 vCPUs (AMD EPYC), summing to 2.1 min.", "r²SCAN relaxation, 2 runs (8 atoms, 5 steps): 14 s (240 k-points) and 22 s (540 k-points) on 16 vCPUs (AMD EPYC).", "r²SCAN single point with band energies (8 atoms, 240 k-points, bands at 244 k-points): 18 s on 16 vCPUs (AMD EPYC).", "Together these used 23 vCPU-minutes."]}}